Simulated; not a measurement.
{"formula": "BaAg4Cu3F12", "space_group": "Im-3", "property": "orbital make-up of the electronic states", "method": {"name": "r²SCAN+U (U = 3 eV on Cu), with Löwdin's projections of the states", "program": "our DFT code", "known_error": "In our tests on eleven compounds of Cr to Ni, VASP's U, which acts on other orbitals than our DFT code's, gave the d states 1 to 9 points more of the valence edge, in one made the lowest empty state another band's, and moved the d states' centre up by up to 0.4 eV and the anion's p down by up to 0.6 in the five where those were compared, while another choice of orbitals often changes a share by 10 to 60% of itself."}, "notes": ["Our DFT code projects the states on free atoms' orbitals, made orthogonal by Löwdin's method, and our own script averages over energy, so counts and shares are approximate.", "A shell's centre is the mean energy of the middle 80% of its filled states, over all its element's atoms, and its marks are the means around their 10% and 90% points. Its count includes its share of the bonds, so a formally empty shell has one too.", "What a shell has below the lowest energy that is counted, as in the 2s bands of N, O and F, is left out, so its count can be short.", "Energies are from the valence-band top, and states are counted down to −12 eV, or −17 for Ba 5p. A shell may have gaps between its marks, so its centre is a mean and needn't be a level. Weight in a distant band can pull a mark far out, and the centre too.", "The U lowers the filled states of the shell that it acts on and raises the empty ones, so these figures depend on its size.", "The shares of the highest filled and the lowest empty state are means over any states that are degenerate with them. Those within 0.3 eV can differ, since a flatter band nearby can outweigh that state.", "The rest of the states lies in shells that aren't named, such as most elements' outer s, or in no orbital, as between the atoms. Most metals' empty p shells aren't projected on, so their neighbours' counts and shares take in part of that weight.", "The empty d shell of Ba is projected on for the shares, and not for the counts.", "The d shell of Ba is wide enough to take in part of the neighbours' states, so its weight in the filled states can be too high.", "These states are calculated without spin–orbit coupling, which would split Ba 5p.", "The remaining notes are on the crystal's structure and ground state.", "In our tests on five chlorides and bromides, the gap in r²SCAN with a U was up to 1.5 eV too narrow. We have tested no fluoride, whose gap may be several eV too narrow.", "r²SCAN+U can choose the wrong magnetic order, or give one to a crystal that really has none.", "Where Cu is beyond divalent, the gap and the moments can be false: r²SCAN with a U gave both to LaCuO₃, whose films are paramagnetic metals (Wang et al., arXiv:2504.07369, 2025)."], "caution": "The crystal's structure or ground state is in some doubt; see the notes after the results.", "values": {"filled_shells": {"Ag 4d": {"electrons_per_atom": 9.9, "centre_eV": -1.33, "lower_mark_eV": -3.3, "upper_mark_eV": -0.4}, "Ba 5p": {"electrons_per_atom": 6.0, "centre_eV": -12.85, "lower_mark_eV": -12.9, "upper_mark_eV": -12.8}, "Cu 3d": {"electrons_per_atom": 9.1, "centre_eV": -4.49, "lower_mark_eV": -6.7, "upper_mark_eV": -3.0}, "F 2p": {"electrons_per_atom": 5.7, "centre_eV": -4.64, "lower_mark_eV": -6.2, "upper_mark_eV": -2.6}}, "shares_within_0.3_eV_of_the_valence_band_top_percent": {"Ag 4d": 73, "F 2p": 25, "Cu 3d": 1, "the rest": 1}, "shares_within_0.3_eV_of_the_conduction_band_bottom_percent": {"Cu 3d": 71, "F 2p": 22, "Ag 4d": 3, "Ba 5d": 1, "the rest": 4}, "shares_of_the_highest_filled_state_percent": {"Ag 4d": 71, "F 2p": 28, "Cu 3d": 1}, "shares_of_the_lowest_empty_state_percent": {"Cu 3d": 75, "F 2p": 20, "Ba 5d": 2, "the rest": 3}, "other_spins_edge_below_the_valence_band_top_eV": 0.06, "other_spins_edge_above_the_conduction_band_bottom_eV": 0.33, "top_and_bottom_have_opposite_spins": false}, "structure": {"cell": {"a": 8.427}, "sites": [["Ag", "8c", 0.25, 0.25, 0.25], ["Ba", "2a", 0, 0, 0], ["Cu", "6b", 0, 0.5, 0.5], ["F", "24g", 0, 0.1497, 0.332]], "relaxed_in": "r²SCAN+U (U = 3 eV on Cu)", "starting_structure": "a calculated one from the Alexandria database"}, "ground_state": {"method": "r²SCAN+U", "program": "our DFT code", "energy_above_hull_meV_per_atom": 102, "magnetic_order": "ferromagnetic", "kind_of_order_is_decided_in_this_method": false}, "notes_on_the_results": {"notes": ["The highest energy at which Ba 5p holds most of the states is −12.83 eV, and the next band begins 5.20 eV above that.", "The remaining notes are on the crystal's structure and ground state.", "The magnetic order is undecided, since the lowest states are too close to rank with confidence.", "The gap depends on the order: in r²SCAN+U and on the same k-points, another state, with opposed spins and no net moment, has a gap that is 0.09 eV wider.", "The electrons with a U may settle in several states, and this is the lowest that a search found in this cell."]}, "run_times": {"this_property": ["Our DFT code, r²SCAN+U single point with density of states, 2 runs (20 atoms, 5×5×5 k-mesh, 10×10×10 k-mesh for the density of states, spin-polarised): 38 to 41 s each on 16 vCPUs (AMD EPYC).", "Of these, the runs added for the analysis of the shells (methods run: r²SCAN+U) used 11 vCPU-minutes.", "Of these, the runs added for the analysis of the band edges (methods run: r²SCAN+U) used 10 vCPU-minutes.", "A calculation may also rest on runs that weren't added for it."]}}